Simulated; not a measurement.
{"formula": "Ba2V3O9", "space_group": "P2_1", "property": "Raman spectrum", "method": {"name": "harmonic modes at Γ, from force constants by displacements in r²SCAN+U, and Born charges and Raman tensors by perturbation theory in PBEsol, with Placzek's formula for a powder's areas at 532 nm and 300 K, off resonance", "program": "The DFT code, with our own scripts for the modes, their symmetries and their areas", "known_error": "In our tests on 11 magnets with a gap, ten of them with a U, half of 62 measured Raman lines were met within 1.2%, and nine in ten within 3.8%."}, "notes": ["Strongest means of largest area. Widths aren't calculated, and a narrow line may stand taller.", "At third order the DFT code takes a magnet only in a GGA without a U, whose gap is usually far too narrow, and the response may then be several times too large. So the lines' areas, the permittivity and any longitudinal frequency are unsettled, and nothing that rests on them counts as a value.", "Only a few kinds of bond are examined in naming a mode's motion, so it may also stretch others.", "Scattering by magnons is left out.", "The remaining notes are on the crystal's structure and ground state.", "r²SCAN+U can choose the wrong magnetic order, or give one to a crystal that really has none.", "A U can give moments to a compound with one d electron that really has none, as it does the metal SrVO₃, and VO₂, whose ions really pair."], "caution": "Some of these results are doubtful; see the notes after them.", "values": {"lines_allowed_by_symmetry": 81, "strongest_line_cm-1": null, "strongest_line_percent_of_area": null, "strongest_line_efficiency_1e-9_per_cm_per_sr": null, "total_efficiency_1e-9_per_cm_per_sr": null, "lines": [{"frequency_cm-1": 45, "symmetry": "A", "area_percent_of_strongest": null, "kinetic_energy_and_motion": "Ba 67%, O 27%"}, {"frequency_cm-1": 52, "symmetry": "B", "area_percent_of_strongest": null, "kinetic_energy_and_motion": "Ba 92%"}, {"frequency_cm-1": 54, "symmetry": "A", "area_percent_of_strongest": null, "kinetic_energy_and_motion": "Ba 59%, O 27%"}, {"frequency_cm-1": 58, "symmetry": "B", "area_percent_of_strongest": null, "kinetic_energy_and_motion": "Ba 47%, O 40%"}, {"frequency_cm-1": 76, "symmetry": "A", "area_percent_of_strongest": null, "kinetic_energy_and_motion": "Ba 68%, O 25%"}, {"frequency_cm-1": 77, "symmetry": "A", "area_percent_of_strongest": null, "kinetic_energy_and_motion": "O 41%, Ba 33%, V 26%"}, {"frequency_cm-1": 83, "symmetry": "B", "area_percent_of_strongest": null, "kinetic_energy_and_motion": "Ba 83%"}, {"frequency_cm-1": 91, "symmetry": "A", "area_percent_of_strongest": null, "kinetic_energy_and_motion": "O 54%, Ba 31%"}, {"frequency_cm-1": 98, "symmetry": "B", "area_percent_of_strongest": null, "kinetic_energy_and_motion": "Ba 72%, O 21%"}, {"frequency_cm-1": 99, "symmetry": "A", "area_percent_of_strongest": null, "kinetic_energy_and_motion": "Ba 85%"}, {"frequency_cm-1": 109, "symmetry": "A", "area_percent_of_strongest": null, "kinetic_energy_and_motion": "Ba 42%, O 41%, V 17%"}, {"frequency_cm-1": 111, "symmetry": "B", "area_percent_of_strongest": null, "kinetic_energy_and_motion": "Ba 46%, V 28%, O 26%"}, {"frequency_cm-1": 117, "symmetry": "B", "area_percent_of_strongest": null, "kinetic_energy_and_motion": "Ba 65%, O 22%"}, {"frequency_cm-1": 119, "symmetry": "A", "area_percent_of_strongest": null, "kinetic_energy_and_motion": "O 41%, Ba 41%, V 18%"}, {"frequency_cm-1": 122, "symmetry": "A", "area_percent_of_strongest": null, "kinetic_energy_and_motion": "O 49%, Ba 27%, V 24%"}, {"frequency_cm-1": 126, "symmetry": "A", "area_percent_of_strongest": null, "kinetic_energy_and_motion": "Ba 47%, O 46%"}, {"frequency_cm-1": 135, "symmetry": "B", "area_percent_of_strongest": null, "kinetic_energy_and_motion": "Ba 38%, O 37%, V 25%"}, {"frequency_cm-1": 139, "symmetry": "A", "area_percent_of_strongest": null, "kinetic_energy_and_motion": "O 57%, V 25%, Ba 18%"}, {"frequency_cm-1": 142, "symmetry": "B", "area_percent_of_strongest": null, "kinetic_energy_and_motion": "O 63%, V 32%"}, {"frequency_cm-1": 147, "symmetry": "B", "area_percent_of_strongest": null, "kinetic_energy_and_motion": "O 58%, V 29%"}, {"frequency_cm-1": 154, "symmetry": "B", "area_percent_of_strongest": null, "kinetic_energy_and_motion": "O 78%, V 17%"}, {"frequency_cm-1": 160, "symmetry": "A", "area_percent_of_strongest": null, "kinetic_energy_and_motion": "O 55%, V 39%"}, {"frequency_cm-1": 161, "symmetry": "B", "area_percent_of_strongest": null, "kinetic_energy_and_motion": "O 53%, V 29%, Ba 18%"}, {"frequency_cm-1": 172, "symmetry": "A", "area_percent_of_strongest": null, "kinetic_energy_and_motion": "O 69%, V 22%"}, {"frequency_cm-1": 181, "symmetry": "B", "area_percent_of_strongest": null, "kinetic_energy_and_motion": "O 82%"}, {"frequency_cm-1": 182, "symmetry": "A", "area_percent_of_strongest": null, "kinetic_energy_and_motion": "O 50%, V 45%"}, {"frequency_cm-1": 195, "symmetry": "A", "area_percent_of_strongest": null, "kinetic_energy_and_motion": "O 59%, V 36%"}, {"frequency_cm-1": 199, "symmetry": "B", "area_percent_of_strongest": null, "kinetic_energy_and_motion": "O 78%, V 17%"}, {"frequency_cm-1": 208, "symmetry": "B", "area_percent_of_strongest": null, "kinetic_energy_and_motion": "O 64%, V 33%"}, {"frequency_cm-1": 218, "symmetry": "A", "area_percent_of_strongest": null, "kinetic_energy_and_motion": "O 61%, V 38%"}, {"frequency_cm-1": 230, "symmetry": "A", "area_percent_of_strongest": null, "kinetic_energy_and_motion": "O 69%, V 31%"}, {"frequency_cm-1": 239, "symmetry": "B", "area_percent_of_strongest": null, "kinetic_energy_and_motion": "O 71%, V 28%"}, {"frequency_cm-1": 242, "symmetry": "B", "area_percent_of_strongest": null, "kinetic_energy_and_motion": "O 84%"}, {"frequency_cm-1": 243, "symmetry": "A", "area_percent_of_strongest": null, "kinetic_energy_and_motion": "O 62%, V 37%"}, {"frequency_cm-1": 243, "symmetry": "A", "area_percent_of_strongest": null, "kinetic_energy_and_motion": "O 49%, V 49%"}, {"frequency_cm-1": 254, "symmetry": "A", "area_percent_of_strongest": null, "kinetic_energy_and_motion": "O 62%, V 37%"}, {"frequency_cm-1": 261, "symmetry": "B", "area_percent_of_strongest": null, "kinetic_energy_and_motion": "O 68%, V 31%"}, {"frequency_cm-1": 274, "symmetry": "B", "area_percent_of_strongest": null, "kinetic_energy_and_motion": "O 74%, V 25%"}, {"frequency_cm-1": 275, "symmetry": "A", "area_percent_of_strongest": null, "kinetic_energy_and_motion": "O 85%"}, {"frequency_cm-1": 283, "symmetry": "B", "area_percent_of_strongest": null, "kinetic_energy_and_motion": "O 89%"}, {"frequency_cm-1": 284, "symmetry": "A", "area_percent_of_strongest": null, "kinetic_energy_and_motion": "O 79%, V 21%"}, {"frequency_cm-1": 305, "symmetry": "A", "area_percent_of_strongest": null, "kinetic_energy_and_motion": "O 95%"}, {"frequency_cm-1": 311, "symmetry": "B", "area_percent_of_strongest": null, "kinetic_energy_and_motion": "O 83%, V 17%"}, {"frequency_cm-1": 337, "symmetry": "B", "area_percent_of_strongest": null, "kinetic_energy_and_motion": "O 88%"}, {"frequency_cm-1": 346, "symmetry": "B", "area_percent_of_strongest": null, "kinetic_energy_and_motion": "O 84%, V 16%"}, {"frequency_cm-1": 348, "symmetry": "A", "area_percent_of_strongest": null, "kinetic_energy_and_motion": "O 83%, V 17%"}, {"frequency_cm-1": 357, "symmetry": "B", "area_percent_of_strongest": null, "kinetic_energy_and_motion": "O 79%, V 21%"}, {"frequency_cm-1": 361, "symmetry": "A", "area_percent_of_strongest": null, "kinetic_energy_and_motion": "O 89%"}, {"frequency_cm-1": 371, "symmetry": "A", "area_percent_of_strongest": null, "kinetic_energy_and_motion": "O 83%, V 17%"}, {"frequency_cm-1": 377, "symmetry": "B", "area_percent_of_strongest": null, "kinetic_energy_and_motion": "O 81%, V 19%"}, {"frequency_cm-1": 378, "symmetry": "B", "area_percent_of_strongest": null, "kinetic_energy_and_motion": "O 85%"}, {"frequency_cm-1": 380, "symmetry": "A", "area_percent_of_strongest": null, "kinetic_energy_and_motion": "O 90%"}, {"frequency_cm-1": 403, "symmetry": "A", "area_percent_of_strongest": null, "kinetic_energy_and_motion": "O 89%"}, {"frequency_cm-1": 404, "symmetry": "B", "area_percent_of_strongest": null, "kinetic_energy_and_motion": "O 82%, V 18%"}, {"frequency_cm-1": 415, "symmetry": "B", "area_percent_of_strongest": null, "kinetic_energy_and_motion": "O 62%, V 38%"}, {"frequency_cm-1": 419, "symmetry": "A", "area_percent_of_strongest": null, "kinetic_energy_and_motion": "O 72%, V 27%"}, {"frequency_cm-1": 430, "symmetry": "A", "area_percent_of_strongest": null, "kinetic_energy_and_motion": "O 94%"}, {"frequency_cm-1": 433, "symmetry": "A", "area_percent_of_strongest": null, "kinetic_energy_and_motion": "O 81%, V 19%"}, {"frequency_cm-1": 435, "symmetry": "B", "area_percent_of_strongest": null, "kinetic_energy_and_motion": "O 91%"}, {"frequency_cm-1": 437, "symmetry": "B", "area_percent_of_strongest": null, "kinetic_energy_and_motion": "O 58%, V 42%"}, {"frequency_cm-1": 459, "symmetry": "A", "area_percent_of_strongest": null, "kinetic_energy_and_motion": "O 95%"}, {"frequency_cm-1": 473, "symmetry": "B", "area_percent_of_strongest": null, "kinetic_energy_and_motion": "O 71%, V 29%"}, {"frequency_cm-1": 508, "symmetry": "B", "area_percent_of_strongest": null, "kinetic_energy_and_motion": "O 81%, V 19%"}, {"frequency_cm-1": 693, "symmetry": "B", "area_percent_of_strongest": null, "kinetic_energy_and_motion": "O 78%, V 21%; stretches V–O"}, {"frequency_cm-1": 713, "symmetry": "A", "area_percent_of_strongest": null, "kinetic_energy_and_motion": "O 68%, V 32%; stretches V–O"}, {"frequency_cm-1": 720, "symmetry": "A", "area_percent_of_strongest": null, "kinetic_energy_and_motion": "O 74%, V 26%; stretches V–O"}, {"frequency_cm-1": 743, "symmetry": "B", "area_percent_of_strongest": null, "kinetic_energy_and_motion": "O 69%, V 31%; stretches V–O"}, {"frequency_cm-1": 771, "symmetry": "B", "area_percent_of_strongest": null, "kinetic_energy_and_motion": "O 78%, V 22%; stretches V–O"}, {"frequency_cm-1": 796, "symmetry": "A", "area_percent_of_strongest": null, "kinetic_energy_and_motion": "O 82%, V 18%; stretches V–O"}, {"frequency_cm-1": 837, "symmetry": "A", "area_percent_of_strongest": null, "kinetic_energy_and_motion": "O 66%, V 34%; stretches V–O"}, {"frequency_cm-1": 843, "symmetry": "B", "area_percent_of_strongest": null, "kinetic_energy_and_motion": "O 66%, V 34%; stretches V–O"}, {"frequency_cm-1": 846, "symmetry": "A", "area_percent_of_strongest": null, "kinetic_energy_and_motion": "O 92%; stretches V–O"}, {"frequency_cm-1": 866, "symmetry": "B", "area_percent_of_strongest": null, "kinetic_energy_and_motion": "O 71%, V 29%; stretches V–O"}, {"frequency_cm-1": 873, "symmetry": "A", "area_percent_of_strongest": null, "kinetic_energy_and_motion": "O 75%, V 25%; stretches V–O"}, {"frequency_cm-1": 890, "symmetry": "A", "area_percent_of_strongest": null, "kinetic_energy_and_motion": "O 82%, V 18%; stretches V–O"}, {"frequency_cm-1": 897, "symmetry": "B", "area_percent_of_strongest": null, "kinetic_energy_and_motion": "O 79%, V 21%; stretches V–O"}, {"frequency_cm-1": 906, "symmetry": "B", "area_percent_of_strongest": null, "kinetic_energy_and_motion": "O 87%; stretches V–O"}, {"frequency_cm-1": 912, "symmetry": "B", "area_percent_of_strongest": null, "kinetic_energy_and_motion": "O 76%, V 24%; stretches V–O"}, {"frequency_cm-1": 919, "symmetry": "A", "area_percent_of_strongest": null, "kinetic_energy_and_motion": "O 73%, V 27%; stretches V–O"}, {"frequency_cm-1": 929, "symmetry": "A", "area_percent_of_strongest": null, "kinetic_energy_and_motion": "O 77%, V 23%; stretches V–O"}, {"frequency_cm-1": 935, "symmetry": "B", "area_percent_of_strongest": null, "kinetic_energy_and_motion": "O 75%, V 25%; stretches V–O"}], "optical_modes_by_where_symmetry_allows_them": {"Raman and infrared": "41A + 40B"}, "mean_electronic_permittivity_in_PBEsol": null}, "structure": {"cell": {"a": 8.344, "b": 5.884, "c": 9.366, "beta": 114.53}, "sites": [["Ba", "2a", 0.2045, 0, 0.0903], ["Ba", "2a", 0.2039, 0.5315, 0.7326], ["V", "2a", 0.0834, 0.5012, 0.3088], ["V", "2a", 0.4862, 0.5062, 0.183], ["V", "2a", 0.4771, 0.2289, 0.4909], ["O", "2a", 0.0095, 0.7384, 0.2003], ["O", "2a", 0.018, 0.2817, 0.1809], ["O", "2a", 0.0165, 0.9643, 0.5718], ["O", "2a", 0.2771, 0.5128, 0.0491], ["O", "2a", 0.3224, 0.5056, 0.425], ["O", "2a", 0.3397, 0.0113, 0.4253], ["O", "2a", 0.3788, 0.9902, 0.9074], ["O", "2a", 0.4818, 0.7605, 0.7019], ["O", "2a", 0.4738, 0.2537, 0.7018]], "relaxed_in": "r²SCAN+U (U = 1 eV on V)", "starting_structure": "a measured one from the Crystallography Open Database"}, "ground_state": {"method": "r²SCAN+U", "program": "dft", "energy_above_hull_meV_per_atom": 0, "magnetic_order": "antiferromagnetic"}, "notes_on_the_results": {"notes": ["Those differ slightly, which adds to the error of any difference between the runs, and can by itself fail a check.", "Its lines under 50 cm⁻¹ aren't counted among the strongest, in the shares or in the efficiencies. They lie close to the laser's own line, and their areas go nearly as the inverse square of an unsure frequency. As calculated, and in percent of the strongest line above 50 cm⁻¹, the area is 8 at 45 cm⁻¹.", "By the unsettled areas, the line of largest area above 50 cm⁻¹, at 796 cm⁻¹ and of symmetry A, has an efficiency of 670 × 10⁻⁹ per cm and steradian, and 14% of the area of all the transverse lines above 50 cm⁻¹. Together, they have 4754 × 10⁻⁹ per cm and steradian.", "In the vibration at 796 cm⁻¹, with the largest move of an atom taken as 0.1 Å, the first-order changes of length include −0.05 to +0.12 Å for V–O (1.66 to 1.98 Å long, and changing most at 1.66), −0.04 to +0.01 Å for Ba–O (2.64 to 3.13 Å long, and changing most at 2.86) and 0.00 to +0.03 Å for V–V (2.96 to 3.41 Å long, and changing most at 3.22).", "For the three strongest lines above 50 cm⁻¹ by the unsettled areas, the sites with at least 15% of the kinetic energy are: O6 (45%), O8 (18%) and O9 (16%) in the A line at 796 cm⁻¹; O5 (40%) and O8 (23%) in the A line at 720 cm⁻¹; O7 (25%) and O4 (25%) in the A line at 929 cm⁻¹. An element's sites are numbered in the structure's order.", "The Raman tensors hadn't quite settled with the k-points and the real-space grids. The DFT code bounds their error by 21% of the largest entry, and a strength goes as their square.", "With a least direct gap of only 0.40 eV in PBEsol, the Raman strengths are rough, and in our test a gap of 1.2 eV gave ZnO the wrong strongest line. They grow fast as a gap narrows, so any error in the gap shows in them, and a laser of 2.33 eV that is near the real gap, or above it, gives other strengths, by resonance.", "Polar modes are given at their transverse frequencies, with only the Raman area that is scattered within about 15 cm⁻¹ of those. Their longitudinal and oblique waves scatter at other frequencies, up to 963 cm⁻¹, and are left out of the lines, the total and the shares.", "A separate calculation of its harmonic spectrum, by frozen waves, found no imaginary mode at its own wavevectors.", "The remaining notes are on the crystal's structure and ground state.", "In rougher runs, whose k-points may differ, another magnetic order lies only 2.5 meV per magnetic atom above the one that is given, and has a gap in r²SCAN+U that is about 0.4 eV narrower."]}, "run_times": {"this_property": ["r²SCAN+U finite-difference Γ-point phonons with their ground state (28 atoms, 36 k-points, spin-polarised): 43 min on 16 vCPUs (AMD EPYC).", "PBEsol single point (28 atoms, 24 k-points, spin-polarised): 15 s on 16 vCPUs (AMD EPYC).", "PBEsol DFPT Raman tensors and χ⁽²⁾ with their ground state (28 atoms, 36 k-points, 4×4×4 k-mesh for the field's response in a reduced basis, spin-polarised): 60 min on 16 vCPUs (AMD EPYC).", "PBEsol single point (28 atoms, 36 k-points, spin-polarised): 4.9 min on 4 vCPUs (AMD EPYC 7R43).", "PBEsol single point, 2 runs (28 atoms, spin-polarised): 25 s (24 k-points) and 65 s (96 k-points) on 16 vCPUs (AMD EPYC).", "PBEsol DFPT permittivity and Born charges with their ground state (28 atoms, 36 k-points, 96-point k-mesh for the field's response in a reduced basis, spin-polarised): 4.8 min on 16 vCPUs (AMD EPYC).", "PBEsol single point with band energies, 2 runs (28 atoms, 96 k-points, spin-polarised): 2.0 min (bands at 68 k-points) and 3.2 min (bands at 197 k-points) on 16 vCPUs (AMD EPYC).", "Together these used 31 vCPU-hours."]}}